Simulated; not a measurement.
{"formula": "K3V3O8", "space_group": "P-3m1", "property": "electric field gradients and quadrupole couplings", "method": {"name": "r²SCAN+U (U = 1 eV on V)", "program": "dft", "known_error": "In our tests on 74 crystals, none a known magnet or with a U, 83 quadrupole couplings lay typically 10% from the measured ones, but small ones can be far off, and in four salts with nearly degenerate d orbitals Fe's Mössbauer splittings were mostly 1.6 to 3 times too large."}, "notes": ["The gradients are for atoms at rest. Vzz is the tensor's principal value of largest size. A coupling is the size of eQVzz/h, for the isotope's tabulated quadrupole moment Q (Stone, IAEA, INDC(NDS)-0833, 2021). A site's number counts its element's sites in the structure's order.", "The gradients are those of the magnetic state, whose order, uneven filling of the orbitals or slight distortion can give a site a gradient or an asymmetry that the structure's symmetry forbids. Where it makes a site's atoms differ, the largest is given. An NQR line leaves out the hyperfine field of that order, which would split it.", "The remaining notes are on the crystal's structure and ground state.", "The measured crystal that matches it was made under high pressure, and may be only metastable at normal pressure.", "In our tests on oxides, the gap in r²SCAN with a U missed measured ones by 0.5 eV on average, and was about as often too wide as too narrow.", "r²SCAN+U can choose the wrong magnetic order, or give one to a crystal that really has none."], "caution": "The crystal's structure or ground state is in some doubt; see the notes after the results.", "values": {"sites": {"K1": {"Vzz_1e21_V_per_m2": -1.63, "asymmetry": 0.0, "isotope": "39K", "quadrupole_coupling_size_MHz": 2.37, "highest_NQR_line_MHz": 1.18}, "K2": {"Vzz_1e21_V_per_m2": 0.4, "asymmetry": 0.01, "isotope": "39K", "quadrupole_coupling_size_MHz": 0.58, "highest_NQR_line_MHz": 0.29}, "V1": {"Vzz_1e21_V_per_m2": 7.5, "asymmetry": 0.07, "Vzz_axis": "along c", "isotope": "51V", "quadrupole_coupling_size_MHz": 9.44, "highest_NQR_line_MHz": 2.02}, "V2": {"Vzz_1e21_V_per_m2": -2.39, "asymmetry": 0.01, "Vzz_axis": "along c (towards a neighbouring O)", "isotope": "51V", "quadrupole_coupling_size_MHz": 3.0, "highest_NQR_line_MHz": 0.644}, "O1": {"Vzz_1e21_V_per_m2": 0.61, "asymmetry": 0.01, "isotope": "17O", "quadrupole_coupling_size_MHz": 0.38, "highest_NQR_line_MHz": 0.114}, "O2": {"Vzz_1e21_V_per_m2": 3.66, "asymmetry": 0.34, "isotope": "17O", "quadrupole_coupling_size_MHz": 2.26, "highest_NQR_line_MHz": 0.665}}}, "structure": {"cell": {"a": 5.641, "c": 7.375}, "sites": [["K", "1a", 0, 0, 0], ["K", "2d", "1/3", "2/3", 0.3152], ["V", "1b", 0, 0, 0.5], ["V", "2d", "1/3", "2/3", 0.743], ["O", "2d", "1/3", "2/3", 0.9662], ["O", "6i", 0.1667, 0.8333, 0.6608]], "relaxed_in": "r²SCAN+U (U = 1 eV on V)", "starting_structure": "a measured one from the Crystallography Open Database"}, "ground_state": {"method": "r²SCAN+U", "program": "dft", "energy_above_hull_meV_per_atom": 0, "magnetic_order": "antiferromagnetic"}, "notes_on_the_results": {"notes": ["By Löwdin's projections, V1's d orbitals hold 3.20 electrons, and dxy + dx²−y² − (dxz + dyz)/2 − dz² is +0.53, with z along the axis of Vzz; V2's d orbitals hold 3.32 electrons, and dxy + dx²−y² − (dxz + dyz)/2 − dz² is −0.14, with z along the axis of Vzz. These counts move charge from anions to cations, so they compare only between sites with like neighbours, and to about 0.03 electron. A positive imbalance makes Vzz more positive, but uneven p orbitals, which aren't counted, often outweigh it.", "The remaining notes are on the crystal's structure and ground state.", "The electrons with a U may settle in several states, and this is the lowest that a search found in this cell."]}, "run_times": {"this_property": ["r²SCAN+U single point with electric field gradients (28 atoms, 144 k-points, spin-polarised): 39 s on 16 vCPUs (AMD EPYC).", "r²SCAN+U single point (28 atoms, 144 k-points, spin-polarised): 48 s on 16 vCPUs (AMD EPYC).", "Together these used 23 vCPU-minutes."]}}